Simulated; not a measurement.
{"material": "amorphous Hf₈₁Mg₁₉ oxynitride with 39% N", "family": "amorphous high-κ oxides", "design": {"base": "Hf", "second": "Mg", "second_percent": 19, "third": null, "third_percent": 0, "fourth": null, "fourth_percent": 0, "nitrogen": 39}, "nominal_atomic_percent": {"Hf": 32.21, "Mg": 7.56, "N": 23.49, "O": 36.74}, "method": "One cell of this glass, which learned potentials quenched from the melt and DFT then relaxed. One cell's values scatter about the glass's. Springs kept the hot anions from pairing. So fast a quench leaves more disorder than a real glass has, and the composition may really crystallise or unmix. VASP then calculated the cells in r²SCAN+rVV10 at one k-point, without spin. A cell counts as relaxed if no force is over 0.15 eV/Å. A learned potential proposes how the ions follow a strain or a field, and directions in which it slides are pinned. That can leave one cell's modulus a fifth too high. The moduli are Voigt's averages, an upper bound. Neighbours are counted within 1.32 times the cation's usual distance to its three nearest anions, and their means are over the cations. The mean bond length averages each kind of bond's median. The formation energy is from the elements' crystals and molecules, whose runs had their own cutoff and k-meshes, with no correction. The electrons' responses are plain r²SCAN's. The spectrum is of independent electrons on a finer mesh, with the empty bands raised by HSE06's shift. Tauc's line is fitted where α is 30,000 to 200,000 per cm, and no gap is given where it ends well below the cells' lowest transitions. The index is at 633 nm, from ε∞ in a finite field, with that spectrum's dispersion.", "check_against_measurements": {"summary": "Against measurements on dense films and bulk glasses of oxides and oxynitrides, this method's mean error, and its root-mean-square error in a change, were: density 1% low and 5% (45 cases); Young's modulus 18% low and 21% (29 cases); index 1% high and 3% (34 cases); dielectric constant κ 3% low and 37% (76 cases); Tauc gap 13% low and 23% (31 cases, and 1 with no value). Over amorphous materials of all sorts, they were 1% high and 2% for 50 bond lengths, and 1% high and 13% for 53 coordination numbers. No formation energy or thermal conductivity was compared.", "properties": {"density": {"bar": "met", "least_change_taken_as_resolved": "12%"}, "Young's modulus": {"bar": "missed, with an error in a change of 21% (23% among films), against a bar of 11% and 64% for predicting no change", "least_change_taken_as_resolved": "26%"}, "refractive index": {"bar": "missed, with an error in a change of 4.1% among films, against a bar of 3.5% and 19% for predicting no change", "least_change_taken_as_resolved": "7%"}, "dielectric constant κ": {"bar": "missed, with an error in a change of 37% (45% among films), against a bar of 15% and 90% for predicting no change", "least_change_taken_as_resolved": "57%"}, "Tauc gap": {"bar": "missed, with an error in a change of 23%, against a bar of 9% and 39% for predicting no change", "least_change_taken_as_resolved": "26%"}, "mean bond length": {"bar": "missed, with an error in a change of 2.7% among films, against a bar of 2% and 22% for predicting no change", "least_change_taken_as_resolved": "4%"}, "mean coordination number": {"bar": "missed, with an error in a change of 13% (15% among films), against a bar of 10% and 69% for predicting no change", "least_change_taken_as_resolved": "17%"}}}, "atoms_in_the_cell": {"Hf": 33, "Mg": 7, "N": 24, "O": 37}, "density_g_per_cm3": 8.885, "youngs_modulus_gpa": 138.271, "mean_coordination": 5.6, "mean_bond_length_angstrom": 2.107, "formation_energy_ev_per_atom": -2.772, "bulk_modulus_gpa": 128.832, "shear_modulus_gpa": 52.331, "failures": [], "structure_from_the_learned_potential": {"cubic_cell_side_angstrom": 10.923, "positions_angstrom": {"Hf": [[9.654, 8.698, 4.544], [1.784, 0.084, 6.933], [3.738, 5.43, 10.069], [2.676, 2.751, 1.178], [6.277, 10.869, 1.834], [1.795, 6.726, 3.172], [4.767, 5.127, 2.214], [1.982, 9.772, 4.014], [6.92, 6.532, 4.45], [2.954, 9.97, 1.067], [9.618, 0.401, 7.509], [2.641, 5.475, 6.662], [9.17, 3.876, 10.087], [5.719, 7.884, 10.603], [5.493, 2.148, 10.736], [4.848, 8.778, 3.476], [4.322, 1.357, 3.741], [10.704, 3.899, 2.034], [7.391, 8.963, 7.293], [6.518, 5.886, 7.634], [8.256, 0.645, 10.535], [6.592, 3.623, 5.252], [9.308, 8.119, 9.557], [1.535, 2.236, 4.652], [9.552, 5.714, 7.243], [0.746, 1.076, 10.16], [0.589, 3.16, 7.503], [2.129, 8.552, 9.315], [7.085, 0.512, 5.523], [3.938, 2.705, 7.296], [4.927, 10.41, 8.944], [4.404, 8.232, 6.813], [7.467, 2.793, 2.358]], "Mg": [[9.51, 2.475, 5.258], [0.842, 7.732, 6.669], [0.029, 9.39, 1.475], [7.109, 2.801, 8.218], [9.989, 0.674, 2.434], [0.334, 6.379, 0.083], [8.365, 8.197, 1.71]], "N": [[5.713, 8.523, 8.496], [7.763, 2.214, 4.346], [8.713, 10.135, 5.911], [2.845, 2.555, 3.133], [6.169, 0.087, 10.68], [7.404, 2.544, 10.225], [0.789, 3.072, 0.501], [3.201, 9.87, 7.918], [10.243, 2.311, 9.073], [8.628, 10.07, 8.934], [7.635, 5.294, 5.91], [2.876, 8.366, 2.523], [4.197, 3.852, 0.342], [8.054, 0.9, 1.694], [3.987, 9.132, 10.488], [8.19, 7.207, 8.024], [8.893, 3.95, 1.279], [6.322, 4.46, 3.448], [4.092, 10.621, 2.621], [5.539, 1.985, 1.954], [6.326, 8.043, 5.713], [2.366, 3.508, 6.029], [0.157, 1.489, 6.242], [2.7, 0.638, 5.106]], "O": [[0.779, 5.302, 7.544], [5.5, 6.062, 9.417], [9.997, 3.939, 6.361], [10.22, 0.382, 0.39], [9.392, 9.704, 2.768], [5.194, 2.019, 5.555], [1.895, 6.54, 5.147], [2.185, 1.832, 8.167], [0.233, 8.07, 8.618], [10.637, 2.464, 3.518], [2.655, 7.352, 7.634], [4.64, 6.157, 6.608], [2.9, 5.133, 2.651], [4.88, 1.667, 8.806], [6.052, 10.687, 7.1], [5.126, 6.775, 3.431], [9.992, 5.676, 9.659], [0.839, 9.529, 5.785], [5.737, 3.821, 7.255], [8.031, 4.538, 8.473], [3.642, 8.954, 5.099], [6.235, 8.79, 1.83], [8.114, 1.721, 6.978], [4.742, 6.481, 0.772], [1.293, 9.707, 10.819], [7.672, 7.845, 10.812], [0.383, 5.805, 2.02], [2.757, 1.038, 0.152], [0.479, 8.312, 3.549], [3.358, 4.367, 8.386], [8.434, 7.385, 3.532], [10.124, 7.947, 0.526], [0.45, 10.788, 8.504], [10.044, 7.176, 5.906], [2.174, 6.69, 10.326], [1.088, 10.795, 2.527], [6.151, 10.55, 4.0]]}}, "structure_relaxed_by_dft": {"cubic_cell_side_angstrom": 10.931, "positions_angstrom": {"Hf": [[9.672, 8.713, 4.538], [1.799, 0.082, 6.943], [3.726, 5.433, 10.091], [2.691, 2.74, 1.196], [6.303, 10.878, 1.843], [1.778, 6.738, 3.152], [4.753, 5.127, 2.224], [1.991, 9.78, 4.008], [6.938, 6.532, 4.427], [2.996, 9.946, 1.051], [9.641, 0.403, 7.508], [2.646, 5.487, 6.656], [9.155, 3.863, 10.09], [5.723, 7.867, 10.591], [5.486, 2.142, 10.74], [4.891, 8.774, 3.507], [4.32, 1.33, 3.778], [10.727, 3.92, 2.012], [7.401, 8.951, 7.246], [6.518, 5.882, 7.654], [8.294, 0.67, 10.529], [6.59, 3.629, 5.262], [9.291, 8.16, 9.564], [1.529, 2.247, 4.654], [9.569, 5.739, 7.281], [0.774, 1.063, 10.159], [0.592, 3.177, 7.53], [2.109, 8.562, 9.302], [7.086, 0.524, 5.536], [3.933, 2.708, 7.321], [4.951, 10.416, 8.929], [4.385, 8.236, 6.807], [7.478, 2.802, 2.355]], "Mg": [[9.515, 2.496, 5.29], [0.833, 7.729, 6.66], [0.015, 9.448, 1.449], [7.117, 2.813, 8.211], [10.003, 0.687, 2.441], [0.322, 6.411, 0.052], [8.387, 8.201, 1.718]], "N": [[5.723, 8.504, 8.457], [7.767, 2.227, 4.352], [8.726, 10.163, 5.92], [2.862, 2.57, 3.159], [6.179, 0.082, 10.69], [7.391, 2.547, 10.215], [0.805, 3.072, 0.492], [3.211, 9.859, 7.923], [10.221, 2.253, 9.083], [8.631, 10.099, 8.945], [7.619, 5.308, 5.918], [2.887, 8.369, 2.54], [4.205, 3.849, 0.35], [8.077, 0.908, 1.695], [4.002, 9.105, 10.463], [8.19, 7.214, 8.045], [8.907, 3.942, 1.264], [6.336, 4.455, 3.446], [4.107, 10.612, 2.636], [5.543, 1.976, 1.953], [6.322, 8.086, 5.648], [2.359, 3.499, 6.061], [0.164, 1.506, 6.256], [2.703, 0.647, 5.121]], "O": [[0.782, 5.322, 7.523], [5.476, 6.064, 9.417], [9.961, 3.929, 6.452], [10.25, 0.355, 0.389], [9.395, 9.713, 2.774], [5.209, 2.009, 5.586], [1.895, 6.54, 5.132], [2.162, 1.824, 8.211], [0.208, 8.046, 8.617], [10.635, 2.52, 3.519], [2.645, 7.358, 7.635], [4.642, 6.162, 6.602], [2.873, 5.132, 2.636], [4.858, 1.646, 8.816], [6.077, 10.696, 7.125], [5.132, 6.759, 3.429], [10.013, 5.638, 9.653], [0.834, 9.547, 5.797], [5.724, 3.822, 7.277], [8.016, 4.556, 8.488], [3.654, 8.995, 5.106], [6.265, 8.793, 1.869], [8.125, 1.721, 6.979], [4.759, 6.472, 0.77], [1.323, 9.7, 10.846], [7.676, 7.866, 10.832], [0.372, 5.828, 1.979], [2.775, 1.02, 0.17], [0.49, 8.327, 3.559], [3.345, 4.372, 8.399], [8.476, 7.371, 3.533], [10.134, 7.98, 0.515], [0.47, 10.754, 8.517], [10.032, 7.19, 5.911], [2.168, 6.703, 10.33], [1.061, 10.837, 2.572], [6.143, 10.587, 4.008]]}}, "run_times": ["melt and quench on the learned potential PET-MAD-S 1.6 (with VASP's single points, to correct its pressure), 6 runs (100 to 103 atoms): 3,962 to 7,340 s each on 4 vCPUs (Intel Xeon).", "r²SCAN+rVV10 relaxation in VASP, 6 runs (100 to 103 atoms): 285 to 1,049 s each on 16 vCPUs (AMD EPYC, Intel Xeon).", "r²SCAN response to a field in VASP, 4 runs (101 to 103 atoms): 1,075 to 1,801 s each on 16 vCPUs (AMD EPYC, Intel Xeon).", "r²SCAN+rVV10 force constants in VASP, 4 runs (101 to 103 atoms): 557 to 1,037 s each on 16 vCPUs (AMD EPYC).", "r²SCAN+rVV10 elastic constants in VASP, 6 runs (100 to 103 atoms): 835 to 1,516 s each on 16 vCPUs (AMD EPYC, Intel Xeon).", "HSE06 levels in VASP, 4 runs (101 to 103 atoms): 143 to 312 s each on 16 vCPUs (AMD EPYC, Intel Xeon).", "r²SCAN optical spectrum in VASP, 4 runs (101 to 103 atoms): 625 to 980 s each on 16 vCPUs (AMD EPYC)."]}